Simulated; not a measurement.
{"material": "amorphous Ge₂₇As₂₃Se₄₄S₆", "nominal_atomic_percent": {"As": 23.0, "Ge": 27.0, "S": 6.0, "Se": 44.0}, "how_its_cells_were_made": "A learned potential (a NEP) cooled 6 melts of about 100 atoms (starting temperature 1200 K) at 0.7 K/ps, under 0.3 GPa, and another, PET-MAD, annealed them. VASP, in r²SCAN+rVV10 without spin, then relaxed each glass's atoms and volume at 0 K. The melts were cooled under a load, which was chosen to bring six trial glasses near their measured densities. So fast a quench leaves more disorder than a real glass has, and the composition may really crystallise or unmix.", "cell": "Number 6 of 6. One cell's values scatter about the glass's.", "atoms_in_the_cell": {"As": 24, "Ge": 28, "S": 6, "Se": 45}, "structure": {"method": "A learned potential's quench, last relaxed in r²SCAN+rVV10 by our DFT code.", "cubic_cell_side_angstrom": 14.34, "positions_angstrom": {"As": [[0.25, 12.64, 4.6], [9.69, 5.76, 10.78], [2.83, 4.73, 1.57], [1.61, 6.48, 3.88], [7.97, 7.44, 10.07], [0.12, 10.57, 3.17], [1.28, 8.13, 5.73], [7.84, 12.79, 8.42], [7.54, 0.34, 0.9], [0.03, 2.68, 11.22], [2.45, 3.39, 5.66], [0.24, 4.44, 4.28], [1.03, 2.93, 8.98], [12.49, 5.41, 3.23], [13.92, 7.42, 2.72], [0.18, 0.23, 11.6], [13.48, 8.87, 4.69], [9.08, 8.37, 13.13], [13.38, 14.16, 9.44], [6.2, 6.82, 11.64], [1.67, 0.85, 5.42], [0.93, 0.62, 8.12], [1.68, 2.91, 0.31], [5.65, 10.84, 5.36]], "Ge": [[4.54, 11.42, 12.32], [4.81, 0.48, 12.58], [0.3, 5.85, 12.63], [1.24, 9.02, 11.09], [7.98, 8.4, 1.03], [11.51, 1.06, 2.62], [4.87, 8.66, 10.83], [13.48, 8.49, 9.02], [3.36, 3.06, 3.38], [13.55, 5.04, 6.39], [2.21, 3.21, 12.28], [8.94, 2.08, 14.07], [3.48, 13.89, 6.51], [3.22, 11.89, 3.17], [8.53, 3.68, 11.41], [10.32, 13.66, 5.9], [8.12, 4.41, 8.0], [10.89, 10.61, 7.99], [12.15, 7.89, 11.92], [4.92, 5.71, 9.59], [13.81, 11.76, 9.64], [0.44, 14.03, 2.65], [5.95, 4.08, 5.22], [6.05, 6.3, 2.24], [7.46, 13.08, 13.41], [9.93, 10.47, 14.08], [12.8, 12.82, 0.17], [6.87, 12.82, 6.18]], "S": [[0.63, 12.9, 0.71], [3.23, 13.23, 12.4], [6.66, 14.13, 11.59], [13.63, 1.6, 2.2], [8.96, 10.32, 1.76], [7.59, 3.78, 13.44]], "Se": [[9.52, 12.35, 12.64], [5.68, 10.88, 10.33], [5.7, 2.62, 3.42], [3.38, 9.34, 12.71], [10.32, 4.85, 8.68], [5.64, 8.48, 1.45], [13.23, 3.19, 7.88], [11.16, 13.17, 1.9], [2.75, 0.66, 3.07], [10.04, 1.92, 11.92], [2.52, 5.53, 11.87], [8.55, 10.51, 7.95], [4.47, 3.67, 7.02], [6.02, 11.35, 14.15], [3.31, 11.59, 5.77], [0.33, 10.46, 7.89], [9.59, 0.01, 8.05], [10.32, 2.87, 1.56], [6.93, 6.49, 8.0], [11.5, 5.72, 5.41], [3.72, 7.86, 8.98], [14.07, 4.27, 0.05], [11.43, 1.23, 5.0], [11.37, 8.33, 7.74], [8.2, 3.58, 5.8], [0.65, 11.32, 11.63], [11.57, 11.16, 10.2], [8.42, 6.3, 2.08], [5.32, 6.27, 4.51], [2.89, 13.8, 8.82], [4.2, 2.38, 11.31], [8.54, 13.05, 4.49], [2.35, 9.59, 2.84], [0.05, 8.12, 13.25], [12.99, 5.65, 11.0], [5.29, 1.01, 0.52], [0.54, 6.72, 7.58], [5.59, 0.47, 6.21], [11.94, 11.95, 6.29], [5.73, 11.66, 3.15], [5.02, 4.81, 0.66], [10.88, 7.05, 13.97], [12.31, 10.5, 14.21], [12.43, 0.09, 12.82], [7.08, 3.0, 9.6]]}}, "density": {"method": "The volume that VASP's r²SCAN+rVV10 gave after the learned potential's quench.", "known_error": "It was about 4% under the measured density in 32 chalcogenide glasses and films.", "g_per_cm3": 4.27}, "thermal_conductivity": {"method": "Calculated by the harmonic theory of Allen and Feldman, in r²SCAN+rVV10 without spin, by our plane-wave PAW DFT code. That relaxed the cell's atoms again at its volume, to 0.003 eV/Å, and found its force constants by perturbation theory, at 300 eV and Γ. They were interpolated to 4×4×4 wavevectors, with the long-ranged forces of the Born charges. A mode's diffusivity sums its couplings to the others by the heat flux, and we gave that sum's delta function a Gaussian's standard deviation of 0.45 meV, which is four spacings of the lower half of the modes. The modes have Bose–Einstein statistics, and the structure is frozen at every temperature. Anharmonicity, the long free paths of sound waves, any electrons' heat and a film's interfaces are left out.", "known_error": "It usually reads low, and it failed its check on changes. For about 35 chalcogenide glasses and films at room temperature, it gave a median of about 0.75 of the measured value, and 0.6 to 1.15 for eight in ten. Most bulk selenides read about 0.7, as did Ge₂Sb₂Te₅, the best-measured film, while one laboratory's films and two Te-rich glasses mostly read high. It followed the changes among bulk Ge–Ga–Se glasses, but among like tellurides it did worse than assuming none. Other temperatures are unchecked, and many such glasses soften or crystallise below 600 K.", "at_300_k_w_per_m_k": 0.152, "along_x_y_and_z_at_300_k_w_per_m_k": [0.157, 0.17, 0.13], "by_temperature_w_per_m_k": {"100 K": 0.135, "150 K": 0.145, "200 K": 0.149, "250 K": 0.151, "300 K": 0.152, "400 K": 0.154, "500 K": 0.154, "600 K": 0.155}}, "dielectric_response": {"method": "Perturbation theory in r²SCAN+rVV10 by our DFT code, on one shifted k-point, with the ions' part from the harmonic modes at Γ. One soft mode can dominate that part in a cell.", "known_error": "These weren't checked against measurements, and defect levels in a quenched cell's gap can inflate them. In 99 chalcogenide cells the electronic constant was a median 6% above that of a method in VASP, and the static one 9%.", "electronic_dielectric_constant": 8.06, "static_dielectric_constant": 11.7, "mean_born_charges_e": {"As": 0.27, "Ge": 2.34, "S": -1.6, "Se": -1.39}}, "run_times": ["r²SCAN+rVV10 relaxation, perturbation theory with a field and Allen–Feldman sums in our DFT code (103 atoms): 977 s on 16 vCPUs (AMD EPYC)."]}